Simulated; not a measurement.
{"formula": "CePd2Si2", "space_group": "I4/mmm", "property": "relaxed structure and formation energy", "method": {"name": "r²SCAN", "program": "dft", "known_error": "On alloys and other crystals with few anions or none in our tests, it missed measured formation enthalpies by 0.05 eV per atom and volumes by 1.5% on average."}, "notes": ["A learned potential took the relaxation's first steps, and DFT finished it. No distortion of lower symmetry was looked for, except any that an order of spins or orbitals brings, so the crystal may be unstable against one.", "The hull is built from a list of measured and predicted phases of these elements, in the same method. Most of those were relaxed by a learned potential and then loosely by DFT, which in a few left the potential's cell as it was.", "In our tests the cohesive energies of 22 transition metals missed by 0.4 eV per atom on average, and a compound carries its elements' errors in proportion.", "The states at the Fermi level are averaged over about 0.1 eV.", "r²SCAN leaves the 4f electron of trivalent Ce at the Fermi level, which can make an insulator a metal. A partly filled 4f shell has several states in r²SCAN, and a calculation can end in one that is up to 0.1 eV per atom above the lowest.", "r²SCAN can give a metal moments that are too large, or that the real one lacks, and can choose the wrong order.", "The moment on Ce is the spin alone, without the orbital moment, which opposes the spin and is usually larger."], "caution": "Some of these results are doubtful; see the notes after them.", "values": {"formation_energy_eV_per_atom": -0.941, "energy_above_hull_meV_per_atom": 0, "cohesive_energy_eV_per_atom": 5.24, "band_gap_eV": 0.0, "states_at_fermi_level_per_eV_per_atom": 0.63, "unenhanced_sommerfeld_coefficient_mJ_per_K2_per_mol_of_atoms": 1.48, "density_g_per_cm3": 7.66, "volume_Å3_per_atom": 17.75, "magnetic_order": "antiferromagnetic", "kind_of_order_is_decided_in_this_method": true, "net_moment_μB_per_formula_unit": 0.0, "dimensions_of_bonding": 3, "is_polar": false, "nearest_neighbours_Å": {"Si–Si": 2.36, "Pd–Si": 2.48, "Ce–Si": 3.22}, "neighbours": {"Ce": "8 Si at 3.22 Å and 8 Pd at 3.26 Å [2 more Si at 3.77 Å]", "Pd": "4 Si at 2.48 Å, 4 Pd at 2.99 Å and 4 Ce at 3.26 Å", "Si": "1 Si at 2.36 Å, 4 Pd at 2.48 Å and 4 Ce at 3.22 Å [1 more Ce at 3.77 Å]"}, "lowest_mixture_of_other_formulas": [{"formula": "CePd3Si2", "space_group": "C2/m", "share_of_atoms": 0.4, "formation_energy_eV_per_atom": -0.887, "structure_is_from": "Alexandria"}, {"formula": "Ce2Pd3Si5", "space_group": "Ibam", "share_of_atoms": 0.333, "formation_energy_eV_per_atom": -0.848, "structure_is_from": "the Materials Project"}, {"formula": "Ce2Pd3Si3", "space_group": "Pmmn", "share_of_atoms": 0.267, "formation_energy_eV_per_atom": -0.943, "structure_is_from": "OQMD"}], "energy_above_that_mixture_meV_per_atom": -53}, "measured": ["The measured magnetic order is antiferromagnetic, k = (1/2, 1/2, 0), at low temperature (quoted by Knafo et al., arXiv:cond-mat/0302487, 2003).", "The measured ordered moment of its Ce atoms is 0.62 μB (quoted by Maurya et al., arXiv:1307.5662, 2013). In Ce the orbital moment opposes the spin and is often the larger, so the measured moment can't be compared with a calculated spin, and any nearness of the two is chance.", "The measured Néel temperature is about 10.2 K, from neutron experiments (quoted by Grosche et al., arXiv:cond-mat/0012118, 2000).", "The measured direction of the moments is along [110] (quoted by Sheikin et al., arXiv:cond-mat/0206573, 2002).", "The measured Sommerfeld coefficient is 131 mJ/K² per mole of formula units, with that of non-magnetic LaPd₂Si₂ subtracted, above 1.4 K, from the specific heat, on a single crystal (Sheikin et al., arXiv:cond-mat/0206573, 2002).", "A real order can be non-collinear, or repeat over a longer distance than any of the few arrangements that are calculated.", "An ordered moment that is measured by neutrons includes the orbital part, and in an antiferromagnet is lowered by zero-point fluctuations of the spins, while a calculated one is the spin within a sphere.", "Measured: Sommerfeld coefficient 26 mJ/(K²·mol of atoms).", "Measured: Sommerfeld coefficient 50 mJ/(K²·mol of atoms) (normal state, extrapolated to 0 K).", "Measured: Sommerfeld coefficient 26.2 mJ/(K²·mol of atoms)."], "structure": {"cell": {"a": 4.232, "c": 9.909}, "sites": [["Ce", "2a", 0, 0, 0], ["Pd", "4d", 0, 0.5, 0.25], ["Si", "4e", 0, 0, 0.3809]], "relaxed_in": "r²SCAN", "before_relaxation": {"source": "a calculated one from the Materials Project", "space_group": "I4/mmm", "cell": {"a": 4.236, "c": 9.906}, "sites": [["Ce", "2a", 0, 0, 0], ["Pd", "4d", 0, 0.5, 0.25], ["Si", "4e", 0, 0, 0.3809]]}}, "notes_on_the_results": {"notes": ["The formation energy is relative to fcc Ce, fcc Pd (ferromagnetic in r²SCAN, unlike the real metal; the moments lower it by about 10 meV per atom) and diamond Si.", "Learned potentials relaxed some other structures of this formula and put them higher, and DFT didn't calculate them, so one may still be lower. The nearest is in space group P4/nmm, and is estimated to lie about 35 meV per atom higher.", "The relaxed crystal is itself among the listed phases, one from the Materials Project, and the Materials Project or the COD lists a sample in its space group."]}, "run_times": {"relaxation_and_ground_state": ["r²SCAN single point, 7 runs: from 13 s (5 atoms, 512 k-points, light settings) to 1.8 min (10 atoms, 256 k-points, spin-polarised, light settings) on 4 vCPUs (AMD EPYC), summing to 5.6 min.", "r²SCAN single point, 2 runs (10 atoms, spin-polarised): 18 s (256 k-points, light settings) and 54 s (576 k-points) on 16 vCPUs (AMD EPYC).", "r²SCAN relaxation, 2 runs (5 atoms, spin-polarised): 31 s (512 k-points, 6 steps) and 43 s (972 k-points, 4 steps) on 16 vCPUs (AMD EPYC).", "r²SCAN single point with band energies (10 atoms, 576 k-points, bands at 231 k-points, spin-polarised): 69 s on 16 vCPUs (AMD EPYC).", "Together these used 80 vCPU-minutes."]}}